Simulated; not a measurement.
{"formula": "Hf3CuZn2", "space_group": "P4/mmm", "property": "electric field gradients and quadrupole couplings", "method": {"name": "r²SCAN", "program": "dft", "known_error": "In our tests on 74 crystals, none a known magnet or with a U, 83 quadrupole couplings lay typically 10% from the measured ones, but small ones can be far off, and in four salts with nearly degenerate d orbitals Fe's Mössbauer splittings were mostly 1.6 to 3 times too large."}, "notes": ["The gradients are for atoms at rest. Vzz is the tensor's principal value of largest size. A coupling is the size of eQVzz/h, for the isotope's tabulated quadrupole moment Q (Stone, IAEA, INDC(NDS)-0833, 2021). A site's number counts its element's sites in the structure's order.", "Spin–orbit coupling is left out, which can move the gradients at and beside Hf. In our tests it moved some heavy elements' by next to nothing, and Bi's in Bi₂Se₃ by over half.", "The gradients are those of the magnetic state, whose order, uneven filling of the orbitals or slight distortion can give a site a gradient or an asymmetry that the structure's symmetry forbids. Where it makes a site's atoms differ, the largest is given. An NQR line leaves out the hyperfine field of that order, which would split it."], "caution": "Some of these results are doubtful; see the notes after them.", "values": {"sites": {"Hf1": {"Vzz_1e21_V_per_m2": -0.36, "asymmetry": 0.0, "isotope": "177Hf", "quadrupole_coupling_size_MHz": 29.2, "highest_NQR_line_MHz": 6.25}, "Hf2": {"Vzz_1e21_V_per_m2": -0.05, "asymmetry": 0.0, "isotope": "177Hf", "quadrupole_coupling_size_MHz": 3.8, "highest_NQR_line_MHz": 0.814}, "Cu": {"Vzz_1e21_V_per_m2": -0.8, "asymmetry": 0.0, "Vzz_axis": "along c", "isotope": "63Cu", "quadrupole_coupling_size_MHz": 4.23, "highest_NQR_line_MHz": 2.11}, "Zn": {"Vzz_1e21_V_per_m2": -0.14, "asymmetry": 0.0, "isotope": "67Zn", "quadrupole_coupling_size_MHz": 0.421, "highest_NQR_line_MHz": 0.126}}}, "structure": {"cell": {"a": 3.269, "c": 9.752}, "sites": [["Hf", "1a", 0, 0, 0], ["Hf", "2g", 0, 0, 0.3387], ["Cu", "1d", 0.5, 0.5, 0.5], ["Zn", "2h", 0.5, 0.5, 0.1689]], "relaxed_in": "r²SCAN", "starting_structure": "a calculated one from the Alexandria database"}, "ground_state": {"method": "r²SCAN", "program": "dft", "energy_above_hull_meV_per_atom": 54, "magnetic_order": "ferromagnetic", "kind_of_order_is_decided_in_this_method": false}, "notes_on_the_results": {"notes": ["At Cu, a coarser mesh of k-points changes the gradient by 6%.", "By Löwdin's projections, Cu's d orbitals hold 9.63 electrons, and dxy + dx²−y² − (dxz + dyz)/2 − dz² is −0.02, with z along the axis of Vzz. These counts move charge from anions to cations, so they compare only between sites with like neighbours, and to about 0.03 electron. A positive imbalance makes Vzz more positive, but uneven p orbitals, which aren't counted, often outweigh it.", "At Hf1, Hf2 and Zn, a coarser mesh of k-points may change the gradient by up to a quarter, or by 0.04 × 10²¹ V/m² where it is small.", "The remaining notes are on the crystal's structure and ground state.", "The magnetic order is undecided, since the lowest states are too close to rank with confidence. DFT often gives a metal weak moments that the real one lacks, so this one's may not be real."]}, "run_times": {"this_property": ["r²SCAN single point with electric field gradients, 2 runs (6 atoms, spin-polarised): 41 s (1,800 k-points) and 90 s (3,888 k-points) on 16 vCPUs (AMD EPYC).", "r²SCAN single point (6 atoms, 968 k-points, spin-polarised): 1.9 min on 4 vCPUs (AMD EPYC).", "Together these used 42 vCPU-minutes."]}}